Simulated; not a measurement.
{"step": "cyclo[C(CH3)(SiCl3)CHCHCHCH]* → (MeCp)* + SiCl3*", "abbreviations": {"MeCp": "methylcyclopentadienyl, C6H7"}, "face": "ScSi(010)", "about": "Part of a network of reactions for the thermal atomic layer deposition of ScSi on itself. The slab was cut from the crystal at rev-vdW-DF2's lattice (a = 3.975, b = 9.870, c = 3.658 Å), and is 7.6 Å thick, with its lowest 50% of atoms held and Sc and Si outermost. In rev-vdW-DF2 it had the lowest surface energy of 26 endings of 9 low-index faces that aren't polar, each in its smallest cell, at chemical potentials midway between those of the film's equilibria with its two neighbouring solids. In rev-vdW-DF2's tests of this slab with Cl, CO and an adatom, a finer k-mesh than the energies' moved an energy of adsorption by up to 0.01 eV (0.6%), a wider cell (where the site was the same) by 0.007 eV (0.3%), and more held layers by 0.02 eV (1.1%), where the percentages are of those energies' mean size. Its low work function can bring the program's warning of density in the vacuum, but 7.5 Å more vacuum moved the energies of HN(CH₃)₂, CH₃ and Br by at most 0.001 eV (0.1% of their binding).", "method": "Plane-wave PAW DFT in our DFT code. rev-vdW-DF2 made the structures and vibrations, from starts that learned potentials proposed, and r²SCAN+rVV10, optB88-vdW and RPBE are single points on those structures. optB88-vdW is close kin to rev-vdW-DF2, so their agreement shows little, and RPBE has no dispersion, so it binds large fragments too weakly. A star marks what is adsorbed. Each fragment is alone in its cell on a clean face, where a film that grows is crowded and rough. Energies are electronic, with no zero-point energy unless they say so. The slab is Sc44Si44, with its lowest 44 atoms held, in a cell of 1.60 nm² by 27.5 Å, with a dipole correction. Its k-mesh is 2×2 shifted for structures and 2×2 shifted for energies, which are extrapolated from a Gaussian smearing of 0.2 eV. Each energy had a search for lower electronic states. rev-vdW-DF2's also tested for a magnet, and the other methods have spin only where it found one. Wavenumbers are with the slab held still, so by the reduced mass the stretch of a bond to one of its atoms is too low, by up to about half where that atom is much the lighter. Reactants and products are each at their lowest found, and apart, from runs that aren't among those timed here. For a metal complex that any cycle doses, a whole silane, H2, O2, O3 and N2O, that is only among the forms in which it lands from the gas. Free molecules and solids were relaxed in rev-vdW-DF2 too, in cells and meshes of their own, and each method has one cutoff for them and the slab. Atoms count as bonded within 1.22 times the sum of their covalent radii plus 0.1 Å, and hollows of different stacking aren't told apart.", "search": "The learned potential PET-MAD began 36 scans and 80 guesses with the bonds half made, and refined the lowest, which it also tried at 24 other places. Another learned potential climbed from 32 copies of the lowest tops. DFT tried 2 of the lowest paths, and a lower one may exist. Moves between sites and conformers are taken to be faster than the step. One calculator jumped between all these structures, which is the likely cause of any warning on its trajectory's energy.", "known_errors": ["Against 15 barriers of small molecules on Ru, Rh, Ir and NiAl, derived from measurements (three are those of functionals that match molecular beams, one of them RPBE), the mean absolute error was 0.41 eV (46% of the mean size) in rev-vdW-DF2, 0.50 (55%) in r²SCAN+rVV10, 0.35 (39%) in optB88-vdW and 0.16 (18%) in RPBE. On average rev-vdW-DF2 put the 7 from the gas 0.56 eV (77%) too low, the 5 splittings on the surface 0.29 eV (31%) too low and the 3 recombinations 0.28 eV (22%) too high. In rev-vdW-DF2, 29 differences between them of over 0.2 eV (0.87 on average) were 58% off, and 86% had the right sign. So rev-vdW-DF2 missed our pass mark (0.2 eV and 25%, with differences under 50% off and 85% right in sign). RPBE met it. Trends between faces are barely tested. No measured case had a halogen, a precursor or a large ligand, or was on Mo or a silicide.", "A random 162 steps were searched again on PET-MAD alone, about three times as hard and from another seed. In rev-vdW-DF2 its top was over 0.1 eV lower (about 14% of a typical barrier) in 24, and that much higher in 11. Only 10 of the lower ones were converged saddles that lead to the products, and those were at most 0.5 eV lower.", "As a test of the program alone, VASP made r²SCAN+rVV10 single points on the same structures for 1099 steps of smaller fragments without spin. Its barriers differed from our DFT code's by a mean 0.004 eV (0.6% of their mean size), and by at most 0.03."], "outcome": "On the lowest proposed path DFT couldn't converge this step's saddle, so the barrier is only an estimate, which may be too high or too low. The top is no stationary point: DFT relaxed it with its reacting coordinates held where PET-MAD's path was highest, and with springs on any other bond within the adsorbate that was about to part. Its distances from the slab were held too, as a first relaxation slid away from that point or was otherwise unsound. ", "reaction_energy_eV": {"rev-vdW-DF2": -2.99, "r²SCAN+rVV10": -2.96, "optB88-vdW": -3.02, "RPBE": -3.06, "range": "0.10 eV, 3% of their mean size (0.06 eV without RPBE)", "signs": "agree"}, "in_rev-vdW-DF2": {"apart": {"cyclo[C(CH3)(SiCl3)CHCHCHCH]*": "Cl to 1 Sc (×2); C to 1 Sc (×3); C to 2 Sc", "(MeCp)*": "C to 1 Sc (×6)", "SiCl3*": "Si to 1 Sc; Cl to 1 Sc; Cl to 2 Sc"}, "at_the_top": {"bonds_to_the_slab_Å": {"Cl7–Sc(s)": [2.59], "Cl9–Sc(s)": [2.62], "C10–Sc(s)": [2.55], "C12–Sc(s)": [2.56], "C14–Sc(s)": [2.56], "C16–Sc(s)": [2.57]}, "own_bonds_Å": {"C1–C5": 1.56, "C5–Si6": 1.93, "Si6–Cl7": 2.13, "Si6–Cl8": 2.08, "Si6–Cl9": 2.13, "C5–C10": 1.54, "C10–C12": 1.42, "C12–C14": 1.42, "C5–C16": 1.54, "C14–C16": 1.42}, "bader_charge_e": -1.13, "bader_charges_e": {"C1": 0.01, "C5": -0.6, "Si6": 2.56, "Cl7": -0.78, "Cl8": -0.73, "Cl9": -0.78, "C10": -0.25, "C12": -0.17, "C14": -0.17, "C16": -0.25}, "work_function_eV": {"clean": 2.94, "with_it": 3.22}, "d_band_centre_of_the_bonded_atoms_when_clean_eV": 1.38, "largest_move_of_a_slab_atom_Å": 0.24, "wavenumbers_cm-1": "34 37 49 71 77 82 93 122 146 172 193 215 221 250 257 312 342 382 445 475 507 517 558 609 618 671 765 775 779 830 927 933 1004 1025 1031 1085 1091 1204 1295 1350 1356 1370 1430 1430 2927 3003 3005 3026 3027 3045 3061", "structure_Å": "C1 0.00 0.00 4.84; H2 -0.63 0.90 4.89; H3 0.95 0.21 5.37; H4 -0.52 -0.81 5.38; C5 0.21 -0.32 3.34; Si6 1.29 -1.92 3.35; Cl7 0.36 -3.69 2.64; Cl8 1.74 -2.57 5.27; Cl9 3.29 -1.73 2.62; C10 -1.18 -0.44 2.69; H11 -1.90 -1.13 3.13; C12 -1.52 0.91 2.39; H13 -2.53 1.28 2.20; C14 -0.36 1.72 2.39; H15 -0.36 2.80 2.19; C16 0.79 0.95 2.69; H17 1.70 1.39 3.12; Sc(s) 0.45 -3.64 0.06; Sc(s) 3.40 -1.51 0.01; Sc(s) -1.82 -0.41 0.22; Sc(s) 1.02 1.64 0.23"}}, "notes": ["cyclo[C(CH3)(SiCl3)CHCHCHCH]* is taken as it lands from the gas, with no full bond from its Si to the slab. A form with one may be much lower, and may be the one in which it lands on another face.", "Whatever has over nine atoms other than H is in a wider cell than the rest. Each energy is taken against its own cell's clean slab.", "In RPBE the reactant lies above the free molecule at this structure, so that method's rates here mean little."], "run_times": ["a search for a fragment's poses with the learned potential PET-MAD (105 atoms): 1,480 s on 16 vCPUs (Intel Xeon).", "a search for a step's saddles with the learned potential PET-MAD (105 atoms): 5,186 s on 16 vCPUs (AMD EPYC).", "rev-vdW-DF2 search for a saddle and its ends in our DFT code, with the learned potential PET-MAD choosing the steps, 2 runs (105 atoms): 5,312 to 12,836 s each on 16 vCPUs (Intel Xeon).", "rev-vdW-DF2 relaxation of a slab in our DFT code (88 atoms): 95 s on 16 vCPUs (Intel Xeon).", "rev-vdW-DF2 single point on a slab in our DFT code, with a search for lower electronic states, 3 runs (88 to 105 atoms): 34 to 478 s each on 16 vCPUs (AMD EPYC, Intel Xeon).", "r²SCAN+rVV10 single point on a slab in our DFT code, with a search for lower electronic states, 2 runs (88 to 105 atoms): 173 to 180 s each on 16 vCPUs (AMD EPYC, Intel Xeon).", "optB88-vdW single point on a slab in our DFT code, with a search for lower electronic states, 2 runs (88 to 105 atoms): 48 to 49 s each on 16 vCPUs (AMD EPYC).", "RPBE single point on a slab in our DFT code, with a search for lower electronic states, 2 runs (88 to 105 atoms): 48 to 80 s each on 16 vCPUs (Intel Xeon).", "searches for saddles and their ends with a learned potential, and not DFT (105 atoms): 19 s on one shared H100.", "rev-vdW-DF2 relaxation of a held top in our DFT code, with the learned potential PET-MAD choosing the steps (105 atoms): 127 s on 16 vCPUs (Intel Xeon).", "rev-vdW-DF2 force constants of an adsorbate by finite differences in our DFT code, 3 runs (105 atoms): 862 to 2,336 s each on 16 vCPUs (AMD EPYC, Intel Xeon)."]}